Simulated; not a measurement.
{"formula": "C19H15N3OS", "space_group": "P2_1", "property": "effective masses", "method": {"name": "r²SCAN+rVV10 without spin–orbit coupling or phonons, as the bare bands' conductivity masses, averaged over each edge's carriers at 300 K", "program": "The DFT code and BoltzTraP2 26.3.1"}, "notes": ["A carrier's mass is the harmonic mean over directions.", "The distance to the next band is the least at one k-point, among the states within 0.1 eV of the edge.", "A density-of-states mass gives the effective density of states at 300 K, and can lie under the conductivity mass where a band isn't parabolic.", "Coordinates of k are in the reciprocal axes of the conventional cell.", "The remaining notes are on the crystal's structure and ground state.", "In a crystal of molecules, the gap in r²SCAN+rVV10 was typically 35 to 45% narrower than by G₀W₀ in our tests."], "structure": {"cell": {"a": 9.704, "b": 8.157, "c": 10.859, "beta": 112.69}, "sites": [["C", "2a", 0.0101, 0, 0.3683], ["C", "2a", 0.0366, 0.0551, 0.2583], ["C", "2a", 0.0302, 0.7444, 0.9414], ["C", "2a", 0.0456, 0.6864, 0.8176], ["C", "2a", 0.0972, 0.5762, 0.5959], ["C", "2a", 0.1158, 0.2314, 0.0434], ["C", "2a", 0.1146, 0.225, 0.9188], ["C", "2a", 0.1542, 0.7612, 0.7814], ["C", "2a", 0.1791, 0.7077, 0.6705], ["C", "2a", 0.2037, 0.1659, 0.7422], ["C", "2a", 0.2357, 0.2237, 0.8723], ["C", "2a", 0.2381, 0.5982, 0.3149], ["C", "2a", 0.2828, 0.346, 0.2509], ["C", "2a", 0.3133, 0.1591, 0.6901], ["C", "2a", 0.356, 0.0892, 0.1933], ["C", "2a", 0.3806, 0.2811, 0.9468], ["C", "2a", 0.4381, 0.0905, 0.3441], ["C", "2a", 0.4577, 0.2107, 0.7673], ["C", "2a", 0.4906, 0.2721, 0.8953], ["H", "2a", 0.0035, 0.2173, 0.8413], ["H", "2a", 0.0726, 0.8958, 0.4242], ["H", "2a", 0.1158, -0.0103, 0.2285], ["H", "2a", 0.1185, 0.5328, 0.5106], ["H", "2a", 0.091, 0.1258, 0.6826], ["H", "2a", 0.2169, 0.8631, 0.8405], ["H", "2a", 0.2613, 0.7683, 0.6413], ["H", "2a", 0.2962, 0.9748, 0.1579], ["H", "2a", 0.2859, 0.1142, 0.5893], ["H", "2a", 0.4061, 0.3367, 0.0437], ["H", "2a", 0.3795, 0.0195, 0.3939], ["H", "2a", 0.4337, 0.108, 0.1437], ["H", "2a", 0.3967, 0.812, 0.0457], ["H", "2a", 0.4558, 0.7064, 0.2727], ["H", "2a", 0.4476, 0.5467, 0.6249], ["O", "2a", 0.1382, 0.8022, 0.0327], ["N", "2a", 0.2034, 0.4812, 0.2266], ["N", "2a", 0.2475, 0.224, 0.161], ["N", "2a", 0.2601, 0.7121, 0.3857], ["S", "2a", 0.4417, 0.3048, 0.3931]], "relaxed_in": "r²SCAN+rVV10", "starting_structure": "a measured one from the Crystallography Open Database"}, "values": {"electron_mass_mₑ": 11, "electron_masses_by_direction_mₑ": {"at 5° from [10−1]": 9.4, "along b": 9.6, "at 2° from [101]": 16}, "electron_density_of_states_mass_mₑ": 6.1, "effective_density_of_conduction_states_at_300_K_per_cm3": 3.8e+20, "conduction_bottom_at": "zone-boundary point k = (0.5, 0, 0)", "distance_to_the_next_conduction_band_eV": 0.0, "hole_mass_mₑ": 12, "hole_masses_by_direction_mₑ": {"at 18° from c": 6.7, "along b": 17, "at 18° from the normal to the bc plane": 24}, "hole_density_of_states_mass_mₑ": 11, "effective_density_of_valence_states_at_300_K_per_cm3": 8.9e+20, "valence_top_at": "zone-boundary point k = (0.5, 0, 0)", "distance_to_the_next_valence_band_eV": 0.0}, "ground_state": {"method": "r²SCAN+rVV10", "program": "dft", "energy_above_hull_meV_per_atom": 248, "magnetic_order": "none"}, "notes_on_the_results": {"notes": ["The remaining notes are on the crystal's structure and ground state.", "Its volume ends 5% smaller than in the measured structure from which it began. The calculation leaves out thermal and zero-point expansion."], "on_the_method": {"known_error": "We have no test on crystals of molecules or on bands as narrow as its electrons' and holes', whose masses depend strongly on the functional, and whose real carriers often hop as small polarons."}}, "run_times": {"this_property": ["r²SCAN+rVV10 single point with band energies, 5 runs (78 atoms, 18 k-points): from 55 s (bands at 26 k-points) to 5.4 min (bands at 320 k-points) on 16 vCPUs, summing to 15 min.", "BoltzTraP2, band interpolation and Boltzmann transport (78 atoms, 8 bands, 268 irreducible k-points): 4 s on 4 vCPUs (AMD EPYC).", "Together these used 3.9 vCPU-hours."]}}